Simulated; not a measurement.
{"series": "Knocking In, kicked with any ligands of its own, off a rearranged form of amorphous InGaZnO₄ with OH, along the normal, after a modification (4 in the cell, or 3.4 per nm²)", "what_changes": "the modifier, and with it the site", "about": "These values are gathered from the members' own records, and the series may have further members that aren't given here. A pair of members is compared in the methods that have both. The methods disagree on it if two put it in opposite orders, each by more than any stated margin, and it's otherwise too close to tell if one is within that margin. Signs are counted likewise. A percentage is null where the mean size is within the margin. Agreement between methods doesn't show that they're right.", "quantities": [{"quantity": "the least kick that takes it off, in eV", "methods_and_checks": ["Molecular dynamics in r²SCAN in VASP, on few k-points, with each threshold found to within 3%. Where surfaces are compared, each has one site, chosen for its few bonds to the host, and beside a foreign atom if any is. It needn't be the easiest site. A group's atoms all get the same velocity, and the threshold for a recoil of just one of them could be quite different. A sample was searched again in other functionals. Three thresholds in r²SCAN were checked against electron-beam damage. A threshold's largest part is the energy to free an atom, which was checked by 24 elements' cohesive energies, without zero-point or spin–orbit terms. In r²SCAN those are a mean of 0.36 eV (6%) off, and the differences between elements 0.51 eV (25%), of which 94% have the right sign. The three thresholds meet the marks that were set beforehand, and those differences miss theirs, of 20%. Neither check has a surface of this sort, so it's unchecked."], "members": [{"member": "OH replaced by Br: InBr from atom 70, with 4 bonds to O", "note": "InBrOZn(OH)₂ leaves. Its own record lists doubts.", "r²SCAN": 12.1}, {"member": "OH replaced by Cl: InCl from atom 71, with 4 bonds to O", "note": "InCl(OH) leaves. Its own record lists doubts.", "r²SCAN": 13.7}, {"member": "OH replaced by F: InF from atom 69, with 5 bonds to F and O", "note": "InF₂(OH) leaves. After a weaker kick it comes back while moving fast sideways, and might then bounce off. Its own record lists doubts.", "r²SCAN": 8.75}]}, {"quantity": "the frozen removal energy, in eV", "methods_and_checks": ["In VASP, on few k-points. The energy to take the kicked atoms far away with every atom frozen, theirs and the slab's, as single points on the r²SCAN structure. The slab and the free atoms are each neutral, and each the lowest that a few starting spins led to. The other methods start from r²SCAN's electronic states, and only rVV10 has long-range dispersion. Nothing relaxes, so it's more than a desorption energy. It can't be measured."], "members": [{"member": "OH replaced by Br: InBr from atom 70, with 4 bonds to O", "note": "Its own record lists doubts.", "r²SCAN": 8.02, "r²SCAN+rVV10": 8.42, "PBEsol": 7.7, "RPBE": 5.98, "HSE06": 8.02}, {"member": "OH replaced by Cl: InCl from atom 71, with 4 bonds to O", "note": "Its own record lists doubts.", "r²SCAN": 8.07, "r²SCAN+rVV10": 8.45, "PBEsol": 7.69, "RPBE": 6.03, "HSE06": 8.1}, {"member": "OH replaced by F: InF from atom 69, with 5 bonds to F and O", "note": "Its own record lists doubts.", "r²SCAN": 8.19, "r²SCAN+rVV10": 8.53, "PBEsol": 7.72, "RPBE": 6.03, "HSE06": 8.35}], "agreement": {"margin": 0.1, "all methods": {"on_each_member's_sign": {"agree": 3, "disagree": 0}, "on_each_pair's_order": {"agree": 0, "disagree": 0, "too_close_to_tell": 3}}, "r²SCAN+rVV10 against r²SCAN": {"on_each_member's_sign": {"agree": 3, "disagree": 0}, "on_each_pair's_order": {"agree": 1, "disagree": 0, "too_close_to_tell": 2}, "mean_difference": 0.373, "mean_absolute_difference_as_percent_of_the_mean_size": 4.6, "mean_absolute_difference_in_changes_between_members_as_percent_of_their_mean_size": 35.3}, "PBEsol against r²SCAN": {"on_each_member's_sign": {"agree": 3, "disagree": 0}, "on_each_pair's_order": {"agree": 0, "disagree": 0, "too_close_to_tell": 3}, "mean_difference": -0.39, "mean_absolute_difference_as_percent_of_the_mean_size": 4.8, "mean_absolute_difference_in_changes_between_members_as_percent_of_their_mean_size": 88.2}, "RPBE against r²SCAN": {"on_each_member's_sign": {"agree": 3, "disagree": 0}, "on_each_pair's_order": {"agree": 0, "disagree": 0, "too_close_to_tell": 3}, "mean_difference": -2.08, "mean_absolute_difference_as_percent_of_the_mean_size": 25.7, "mean_absolute_difference_in_changes_between_members_as_percent_of_their_mean_size": 70.6}, "HSE06 against r²SCAN": {"on_each_member's_sign": {"agree": 3, "disagree": 0}, "on_each_pair's_order": {"agree": 2, "disagree": 0, "too_close_to_tell": 1}, "mean_difference": 0.0633, "mean_absolute_difference_as_percent_of_the_mean_size": 0.8, "mean_absolute_difference_in_changes_between_members_as_percent_of_their_mean_size": 94.1}}}]}